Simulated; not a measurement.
{"formula": "EuOsO4", "space_group": "P-1", "property": "orbital make-up of the electronic states", "method": {"name": "r²SCAN, with Löwdin's projections of the states", "program": "our DFT code", "known_error": "In our tests on 61 crystals, our DFT code and VASP agreed within 0.05 eV on a centre and 1 point on a share nine times in ten, but another choice of orbitals often changes a share by 10 to 60% of itself, and typically moves a centre by 0.1 eV, or by 0.3 for an early metal's d and 0.7 for a metal's p."}, "notes": ["Our DFT code projects the states on free atoms' orbitals, made orthogonal by Löwdin's method, and our own script averages over energy, so counts and shares are approximate.", "A shell's centre is the mean energy of the middle 80% of its filled states, over all its element's atoms, and its marks are the means around their 10% and 90% points. Its count includes its share of the bonds, so a formally empty shell has one too.", "What a shell has below the lowest energy that is counted, as in the 2s bands of N, O and F, is left out, so its count can be short.", "Energies are from the Fermi level, and states are counted down to −12 eV. A shell may have gaps between its marks, so its centre is a mean and needn't be a level. Weight in a distant band can pull a mark far out, and the centre too.", "Densities of states are of both spins, and are converged to about 5%, except beside narrow peaks and in dips. Those at the Fermi level are averaged over about 0.1 eV, so beside a steep edge they take in its tail.", "The rest of the states lies in shells that aren't named, such as most elements' outer s, or in no orbital, as between the atoms. Most metals' empty p shells aren't projected on, so their neighbours' counts and shares take in part of that weight.", "The d shell of Eu is wide enough to take in part of the neighbours' states, so its weight in the filled states and at the Fermi level can be too high.", "These states are calculated without spin–orbit coupling, which would split Eu 4f and Os 5d.", "The remaining notes are on the crystal's structure and ground state.", "r²SCAN can make the volume of a compound of divalent Eu 5% too small. It also binds trivalent Eu too weakly, by about 0.6 eV for each Eu atom beyond its usual error, in our test against measurement.", "r²SCAN can give a metal moments that are too large, or that the real one lacks, and can choose the wrong order."], "caution": "The crystal's structure or ground state is in some doubt; see the notes after the results.", "values": {"filled_shells": {"Eu 5d": {"electrons_per_atom": 1.0, "centre_eV": -4.25, "lower_mark_eV": -6.7, "upper_mark_eV": -1.7}, "Eu 4f": {"electrons_per_atom": 6.3, "centre_eV": -1.1, "lower_mark_eV": -2.0, "upper_mark_eV": -0.6}, "Os 5d": {"electrons_per_atom": 5.3, "centre_eV": -4.71, "lower_mark_eV": -7.7, "upper_mark_eV": -0.4}, "O 2p": {"electrons_per_atom": 4.8, "centre_eV": -4.05, "lower_mark_eV": -7.1, "upper_mark_eV": -1.8}}, "states_at_the_fermi_level_per_eV_per_atom": 0.46, "mean_states_per_eV_per_atom_in_ranges_from_the_fermi_level": {"−1.5 to 0 eV": 0.86, "−0.3 to 0 eV": 0.65, "0 to 0.3 eV": 0.54, "0 to 1.5 eV": 0.4}, "shares_at_the_fermi_level_percent": {"Eu 4f": 58, "O 2p": 22, "Os 5d": 17, "Eu 5d": 1, "the rest": 2}, "states_at_the_fermi_level_per_eV_per_atom_of_its_element": {"Eu 5d": 0.038, "Eu 4f": 1.6, "Os 5d": 0.48, "O 2p": 0.15}}, "structure": {"cell": {"a": 5.448, "b": 7.51, "c": 7.614, "alpha": 78.67, "beta": 86.77, "gamma": 89.87}, "sites": [["Eu", "2i", 0.2037, 0.4036, 0.318], ["Eu", "2i", 0.2601, 0.8979, 0.3685], ["Os", "2i", 0.2458, 0.2952, 0.8308], ["Os", "2i", 0.2814, 0.7982, 0.8335], ["O", "2i", 0.024, 0.8698, 0.6664], ["O", "2i", 0.0547, 0.3253, 0.6177], ["O", "2i", 0.0588, 0.7859, 0.0405], ["O", "2i", 0.1746, 0.5496, 0.8299], ["O", "2i", 0.3565, 0.0507, 0.8258], ["O", "2i", 0.4189, 0.2897, 0.0479], ["O", "2i", 0.465, 0.635, 0.3132], ["O", "2i", 0.4985, 0.1765, 0.3835]], "relaxed_in": "r²SCAN", "starting_structure": "a guess, made by putting other elements into another crystal's structure, and relaxing or resizing it with learned potentials"}, "ground_state": {"method": "r²SCAN", "program": "our DFT code", "energy_above_hull_meV_per_atom": 0, "magnetic_order": "ferrimagnetic", "kind_of_order_is_decided_in_this_method": false}, "notes_on_the_results": {"notes": ["Within 1.5 eV of the Fermi level the density of states, per eV and atom and averaged over about 0.1 eV, is highest (1.97) at −0.85 eV. It stays above half of that from −0.97 to −0.63 eV. Unaveraged, it is under 0.002, as in a gap or a very light band, from about +0.33 to +0.78 eV.", "The remaining notes are on the crystal's structure and ground state.", "The crystal's relaxation moved far from the starting structure.", "The crystal's relaxation began in space group P2_1/c with 24 atoms in the primitive cell, and didn't keep that symmetry.", "Its Eu has a moment of about 6 μB, which marks it as trivalent, or nearly so. The real trivalent ion has no moment in its ground state, since its orbital moment, which is left out here, cancels its spin. r²SCAN also puts its one empty majority-spin 4f level at or just above the Fermi level, which closes any real gap or makes it far too narrow.", "The magnetic order is undecided, since the lowest states are too close to rank with confidence.", "r²SCAN puts europium's filled 4f states too high, which often closes a gap, and then makes its magnetic order unreliable. In that functional the crystal's electrons nearly fill whole bands, so the real one may well be a semiconductor.", "The ground state leaves out spin–orbit coupling, which is strong on Os, and can change or remove the moments, and with them the order and any gap.", "A further run with spin–orbit coupling ended with markedly other moments than the ground state's, which may or may not be the coupling's doing."]}, "run_times": {"this_property": ["Our DFT code, r²SCAN single point with density of states (24 atoms, 175 k-points, 972-point k-mesh for the density of states, spin-polarised): 16 min on 16 vCPUs (Intel Xeon)."]}}